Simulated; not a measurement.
{"formula": "CuGaS2", "space_group": "I-42d", "property": "relaxed structure and ground state", "method": {"name": "B3LYP", "program": "dft", "in_general": "The crystal is relaxed with density functional theory in a plane-wave PAW code, using B3LYP, a hybrid functional that was fitted to molecules, with a fifth of exact exchange, with spin. DFT starts from a learned potential's guess (PET-MAD or PET-OMat) where that lies near the starting structure, and from the starting structure too where the guess goes far. A few collinear magnetic orders are tried wherever a moment survives, and the relaxation keeps the starting symmetry unless such an order lowers it. All this is at 0 K, for perfectly ordered crystals, without zero-point energy, spin–orbit coupling, a Hubbard U or long-range dispersion forces. Here r²SCAN relaxes each crystal first and searches its magnetic orders. B3LYP then relaxes it again on a coarser k-mesh, and its energy is corrected to the usual mesh by the change that r²SCAN shows between the two. In HSE06, where we tested it, that leaves an error of about 2 meV per atom in an insulator, and up to 20 in a metal. Where both functionals give a crystal no moments and a gap of over 0.15 eV, and r²SCAN shows that the coarser mesh displaces its structure, that is corrected in the same way."}, "structure": {"cell": {"a": 5.449, "c": 10.691}, "sites": [["Cu", "4a", 0, 0, 0], ["Ga", "4b", 0, 0, 0.5], ["S", "8d", 0.2574, 0.25, 0.125]], "relaxed_in": "B3LYP", "starting_structure": "a measured one from the Crystallography Open Database", "before_relaxation": {"space_group": "I-42d", "cell": {"a": 5.347, "c": 10.474}, "sites": [["Cu", "4a", 0, 0, 0], ["Ga", "4b", 0, 0, 0.5], ["S", "8d", 0.2538, 0.25, 0.125]]}}, "values": {"volume_Å3_per_atom": 19.84, "density_g_per_cm3": 4.13, "formation_energy_eV_per_atom": -0.752, "band_gap_eV": 2.18, "least_direct_gap_eV": 2.18, "magnetic_order": "none"}, "measured": ["Measured at an unlisted temperature: a = 5.347 Å and c = 10.474 Å (Abrahams and Bernstein, The Journal of Chemical Physics, 1973; COD 9009886). The relaxed volume is 6.0% larger. In the measured cell, the relaxed fractional coordinates put every atom within 0.02 Å of its measured place."], "notes_on_the_results": {"notes": ["Relaxed CuGaS₂: space group I-42d, 8 atoms in the primitive cell, 19.84 Å³ per atom, 4.13 g/cm³", "Neighbours: Cu has 4 S at 2.37 Å [CuS₄ tetrahedron]. Ga has 4 S at 2.32 Å [GaS₄ tetrahedron]. S has 2 Ga at 2.32 Å and 2 Cu at 2.37 Å. The shortest Cu–Cu distance is 3.82 Å, Cu–Ga 3.82 Å and Ga–Ga 3.82 Å.", "Formation energy: −0.752 eV per atom, from fcc Cu (space group Fm-3m), α-Ga (space group Cmce) and orthorhombic S₈ (space group Fddd).", "Magnetism: no moments.", "r²SCAN had relaxed the crystal to 18.59 Å³ per atom.", "Band gap (B3LYP): 2.18 eV, direct, at Γ. On this structure r²SCAN's gap is 0.99 eV, and direct."]}, "run_times": {"this_calculation": ["r²SCAN single point, 4 runs (8 atoms): from 3 s (32 k-points) to 11 s (75 k-points, spin-polarised) on 4 vCPUs, summing to 27 s.", "r²SCAN relaxation (8 atoms, 75 k-points, 4 steps): 11 s on 4 vCPUs (Intel Xeon 6975P-C).", "B3LYP relaxation (8 atoms, 32 k-points, 5 steps): 2.4 min on 16 vCPUs (Intel Xeon).", "r²SCAN single point with band energies, 2 runs (8 atoms, 147 k-points): 6 s (bands at 3 k-points) and 14 s (bands at 90 k-points) on 4 vCPUs.", "B3LYP single point (8 atoms, 5×5×5 k-mesh): 57 s on 16 vCPUs (Intel Xeon).", "Together these used 57 vCPU-minutes."]}}